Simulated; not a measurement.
{"formula": "LaInIrO6", "space_group": "P-31c", "property": "Bader charges", "method": {"name": "r²SCAN, with Bader's analysis of the density", "program": "our DFT code", "known_error": "In our tests on over 100 crystals, our DFT code's and VASP's mean charges of an element differed by 0.01 e in the median, and by about 0.3 e at most, in perchlorates, where our DFT code's match a calculation with all the electrons."}, "notes": ["A Bader charge is not an oxidation state: in a salt it's usually smaller, and in an alloy it also counts how the atoms share the space.", "Our own script averages the atoms' charges, and gives any maximum of the density on a bond between two like atoms of a non-metal or metalloid to those atoms.", "The values leave out spin–orbit coupling.", "The remaining notes are on the crystal's structure and ground state.", "The magnetic orders were compared without spin–orbit coupling, which is strong on Ir, and can change which is lowest.", "r²SCAN can choose the wrong magnetic order, or give one to a crystal that really has none."], "caution": "The crystal's structure or ground state is in some doubt; see the notes after the results.", "values": {"mean_charges_e": {"La": 2.29, "In": 1.97, "Ir": 2.31, "O": -1.09}, "mean_basin_volumes_Å3": {"La": 19.5, "In": 11.9, "Ir": 10.6, "O": 14.4}}, "structure": {"cell": {"a": 5.408, "c": 10.142}, "sites": [["La", "2b", 0, 0, 0], ["In", "2c", "1/3", "2/3", 0.25], ["Ir", "2d", "2/3", "1/3", 0.25], ["O", "12i", 0.0323, 0.3807, 0.6421]], "relaxed_in": "r²SCAN", "starting_structure": "a calculated one from the Alexandria database"}, "ground_state": {"method": "r²SCAN", "program": "our DFT code", "energy_above_hull_meV_per_atom": 42, "magnetic_order": "antiferromagnetic", "kind_of_order_is_decided_in_this_method": false}, "notes_on_the_results": {"notes": ["The remaining notes are on the crystal's structure and ground state.", "The magnetic order is undecided, since the states that were compared may fill their orbitals differently.", "Without a U, the gap in r²SCAN of a compound with moments on an open d shell can be several times too narrow."]}, "run_times": {"this_property": ["Our DFT code, r²SCAN single point with Bader charges (36 atoms, 84 k-points, spin-polarised): 48 s on 16 vCPUs (AMD EPYC)."]}}